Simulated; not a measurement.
{"formula": "AgPdSbTe3", "space_group": "Pnma", "property": "Bader charges", "method": {"name": "r²SCAN+rVV10, with Bader's analysis of the density", "program": "our DFT code", "known_error": "In our tests on over 100 crystals, our DFT code's and VASP's mean charges of an element differed by 0.01 e in the median, and by about 0.3 e at most, in perchlorates, where our DFT code's match a calculation with all the electrons."}, "notes": ["Sites are numbered by element in the order of the structure's list, and are given only where an element's atoms differ by 0.05 e or more.", "A Bader charge is not an oxidation state: in a salt it's usually smaller, and in an alloy it also counts how the atoms share the space.", "Our own script averages the atoms' charges, and gives any maximum of the density on a bond between two like atoms of a non-metal or metalloid to those atoms.", "Electrons between the atoms, as in an electride, count as an atom's unless the density has a maximum there.", "The values leave out spin–orbit coupling.", "The remaining notes are on the crystal's structure and ground state.", "r²SCAN+rVV10 puts Cu's and Ag's filled d levels too high, so such a compound's gap is typically 0.6 to 1.1 eV too narrow, and can close."], "values": {"mean_charges_e": {"Ag": 0.13, "Pd": -0.24, "Sb": 0.48, "Te": -0.12}, "charges_of_unlike_sites_e": {"Te1": -0.03, "Te2": -0.17}, "mean_basin_volumes_Å3": {"Ag": 20.8, "Pd": 19.4, "Sb": 26.4, "Te": 31.0}}, "structure": {"cell": {"a": 14.487, "b": 8.379, "c": 5.256}, "sites": [["Ag", "4c", 0.2379, 0.25, 0.4772], ["Pd", "4a", 0, 0, 0], ["Sb", "4c", 0.4212, 0.25, 0.1584], ["Te", "4c", 0.0616, 0.25, 0.7449], ["Te", "8d", 0.1553, 0.5225, 0.2589]], "relaxed_in": "r²SCAN+rVV10", "starting_structure": "a calculated one from the Open Quantum Materials Database"}, "ground_state": {"method": "r²SCAN+rVV10", "program": "our DFT code", "energy_above_hull_meV_per_atom": 64, "magnetic_order": "none"}, "notes_on_the_results": {"notes": ["The remaining notes are on the crystal's structure and ground state.", "The crystal's relaxation began in space group P2_12_12_1 with 24 atoms in the primitive cell, and ended within 0.03 Å of the higher symmetry of space group Pnma."]}, "run_times": {"this_property": ["Our DFT code, r²SCAN+rVV10 single point with Bader charges (24 atoms, 144 k-points): 1.8 min on 16 vCPUs (Intel Xeon)."]}}